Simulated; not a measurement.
{"formula": "Ba2FeV2O8(OH)", "space_group": "P2_1/m", "property": "magnetic ground state among collinear orders", "method": {"name": "r²SCAN+U (U = 2.5 eV on Fe and 1 eV on V)", "program": "dft", "known_error": "On oxides and halides with a U in our tests, it told rightly whether a magnet has a net moment or is an antiferromagnet in 158 of 184, missed measured ordered moments by 0.3 μB on average, and gave an order to 10 of 11 that really have none. Its competing phases and elements may have used one too. Put on one zero, their energies agreed within 0.13 meV per atom in nine of ten, but about one magnetic run in fifty ended in another state."}, "notes": ["The moments are spins alone, and a site's is that within a sphere whose radius is about 0.4 of its atom's shortest bond.", "A label such as O6 counts that element's sites, in the structure's order.", "In our tests on oxides, the gap in r²SCAN with a U missed measured ones by 0.5 eV on average, and was about as often too wide as too narrow."], "caution": "Some of these results are doubtful; see the notes after them.", "values": {"magnetic_order": "antiferromagnetic", "kind_of_order_is_decided_in_this_method": true, "net_moment_μB_per_formula_unit": 0.0, "site_moments_μB": {"Fe": [4.02, -4.02], "O6": [0.07, -0.07]}, "list_of_orders": [{"order": "spins opposed in all of the Fe–Fe pairs at 3.08 Å, all at 7.89 Å and none at 9.21 Å", "energy_meV_per_magnetic_atom": -12.0}, {"order": "the ground state's order (spins opposed in all of the Fe–Fe pairs at 3.08 Å, none at 7.89 Å and none at 9.21 Å)", "energy_meV_per_magnetic_atom": -12.0}, {"order": "spins opposed in all of the Fe–Fe pairs at 3.08 Å, all at 7.89 Å and all at 9.21 Å", "energy_meV_per_magnetic_atom": -12.0}, {"order": "spins opposed in all of the Fe–Fe pairs at 3.08 Å, none at 7.89 Å and all at 9.21 Å", "energy_meV_per_magnetic_atom": -12.0}, {"order": "parallel spins", "energy_meV_per_magnetic_atom": 0}]}, "structure": {"cell": {"a": 7.876, "b": 6.173, "c": 9.205, "beta": 113.13}, "sites": [["Ba", "2e", 0.2622, 0.25, 0.7533], ["Ba", "2e", 0.6783, 0.25, 0.589], ["Fe", "2a", 0, 0, 0], ["V", "2e", 0.0473, 0.25, 0.3345], ["V", "2e", 0.4369, 0.25, 0.1719], ["O", "2e", 0.1915, 0.25, 0.0479], ["O", "2e", 0.2703, 0.25, 0.4579], ["O", "2e", 0.5519, 0.25, 0.0521], ["O", "2e", 0.8225, 0.25, 0.9312], ["O", "2e", 0.9232, 0.25, 0.4461], ["O", "4f", 0.0053, 0.0144, 0.2191], ["O", "4f", 0.4986, 0.031, 0.2912], ["H", "2e", 0.7283, 0.25, 0.9767]], "relaxed_in": "r²SCAN+U (U = 2.5 eV on Fe and 1 eV on V)", "starting_structure": "a measured one from the Crystallography Open Database"}, "ground_state": {"method": "r²SCAN+U", "program": "dft", "energy_above_hull_meV_per_atom": 0}, "notes_on_the_results": {"notes": ["By their coarse meshes of k-points, the list's energies can be several meV off.", "Spins are opposed in all of the Fe–Fe pairs at 3.09 Å. The spins form alternating (010) layers, 3.1 Å apart.", "This is the lowest state found from 13 collinear starts. The list's distances and energies, per Fe, are from rougher runs with fewer k-points, on the structure relaxed from parallel spins. With the two compared states relaxed and with the full k-points, this state lies 13.2 meV per Fe below parallel spins. The list leaves out further states, from −7.7 up."]}}